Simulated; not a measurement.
{"formula": "La3Se2S", "space_group": "I4/mmm", "property": "relaxed structure and formation energy", "method": {"name": "r²SCAN+rVV10", "program": "dft"}, "notes": ["A learned potential took the relaxation's first steps, and DFT finished it. No distortion of lower symmetry was looked for, except any that an order of spins or orbitals brings, so the crystal may be unstable against one.", "The hull is built from a list of measured and predicted phases of these elements, in the same method. Most of those were relaxed by a learned potential and then loosely by DFT, which in a few left the potential's cell as it was.", "The states at the Fermi level are averaged over about 0.1 eV.", "A label such as La1 counts that element's sites, in the structure's order.", "The formation energy is relative to double hcp La, trigonal Se and orthorhombic S₈."], "values": {"formation_energy_eV_per_atom": -2.327, "energy_above_hull_meV_per_atom": 12, "cohesive_energy_eV_per_atom": 5.86, "band_gap_eV": 0.0, "states_at_fermi_level_per_eV_per_atom": 0.61, "unenhanced_sommerfeld_coefficient_mJ_per_K2_per_mol_of_atoms": 1.43, "density_g_per_cm3": 6.18, "volume_Å3_per_atom": 27.15, "magnetic_order": "none", "dimensions_of_bonding": 3, "is_polar": false, "nearest_neighbours_Å": {"La–S": 2.91, "La–Se": 3.01}, "neighbours": {"La1": "4 S at 3.01 Å and 2 Se at 3.03 Å [LaS₄Se₂ octahedron]", "La2": "1 S at 2.91 Å and 5 Se (4 at 3.01 and 1 at 3.06 Å) [LaSSe₅ octahedron]", "Se": "6 La (4 at 3.01, 1 at 3.03 and 1 at 3.06 Å)", "S": "6 La (2 at 2.91 and 4 at 3.01 Å)"}, "lowest_mixture_of_other_formulas": [{"formula": "La2SeS", "space_group": "R-3m", "share_of_atoms": 0.667, "formation_energy_eV_per_atom": -2.372, "structure_is_from": "Alexandria"}, {"formula": "LaSe", "space_group": "Fm-3m", "share_of_atoms": 0.333, "formation_energy_eV_per_atom": -2.274, "structure_is_from": "the Materials Project"}], "energy_above_that_mixture_meV_per_atom": 12}, "structure": {"cell": {"a": 4.252, "c": 18.021}, "sites": [["La", "2a", 0, 0, 0], ["La", "4e", 0, 0, 0.3383], ["Se", "4e", 0, 0, 0.1683], ["S", "2b", 0, 0, 0.5]], "relaxed_in": "r²SCAN+rVV10", "before_relaxation": {"source": "a calculated one from the Alexandria database", "space_group": "I4/mmm", "cell": {"a": 4.266, "c": 18.103}, "sites": [["La", "2a", 0, 0, 0], ["La", "4e", 0, 0, 0.3392], ["Se", "4e", 0, 0, 0.1686], ["S", "2b", 0, 0, 0.5]]}}, "notes_on_the_results": {"notes": ["Through its 2 Se and 4 S, La1 shares edges with 12 La, and corners with 6 La (La–S/Se–La 180°). Through its 5 Se and 1 S, La2 shares edges with 12 La, and corners with 6 La (La–S/Se–La 175 to 180°).", "Another structure of this formula, one from OQMD in space group P-3m1, lies 9 meV per atom below the crystal. That structure has a formation energy of −2.336 eV per atom and 27.1 Å³ per atom, and is listed with 6 atoms in its primitive cell. On its own mesh of k-points, that structure's gap is zero in r²SCAN+rVV10.", "No lower state came from starting with parallel spins."], "on_the_method": {"known_error": "On compounds with a large volume per atom in our tests, it missed measured formation enthalpies by 0.06 eV per atom and volumes by 1.7% on average. Its competing phases and elements may have used any of our builds. Put on one zero, their energies agreed within 0.13 meV per atom in nine of ten, but about one magnetic run in fifty ended in another state."}}, "run_times": {"relaxation_and_ground_state": ["The learned potential PET-MAD, first guess at the structure, which DFT may not use (6 atoms): 17 s on 4 vCPUs (Intel Xeon).", "r²SCAN+rVV10 single point, 5 runs (6 atoms): from 6 s (243 k-points, light settings) to 12 s (512 k-points) on 4 vCPUs (AMD EPYC), summing to 45 s.", "r²SCAN+rVV10 relaxation (6 atoms, 243 k-points, 5 steps): 21 s on 4 vCPUs (AMD EPYC).", "r²SCAN+rVV10 single point with band energies (6 atoms, 243 k-points, bands at 157 k-points): 7 s on 16 vCPUs (AMD EPYC).", "Together these used 7.4 vCPU-minutes."]}}